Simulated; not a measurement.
{"formula": "Cs3Na2NpCl9", "space_group": "P-3m1", "property": "magnetic ground state among collinear orders", "method": {"name": "r²SCAN+U (U = 1 eV on Np)", "program": "dft", "known_error": "Our tests don't give its error for the magnetic order of a compound of Np or Pu, and it can choose the wrong order, or give one to a crystal that really has none."}, "notes": ["The moments are spins alone, and a site's is that within a sphere whose radius is about 0.4 of its atom's shortest bond.", "The values with spin–orbit coupling rest on a further run, with no atom moved and the spins started along c. All the others leave it out. A small change in an actinide's spin doesn't show that the coupling matters little.", "The moments on neptunium are the spins alone, without the orbital moment, which opposes the spin and is usually as large or larger. The real moments on neptunium, and their order, may be quite different, or they may vanish."], "caution": "Some of these results are doubtful; see the notes after them.", "structure": {"cell": {"a": 7.65, "c": 9.538}, "sites": [["Cs", "1a", 0, 0, 0], ["Cs", "2d", "1/3", "2/3", 0.2793], ["Na", "2d", "1/3", "2/3", 0.8506], ["Np", "1b", 0, 0, 0.5], ["Cl", "3e", 0.5, 0, 0], ["Cl", "6i", 0.1613, 0.8387, 0.6573]], "relaxed_in": "r²SCAN+U (U = 1 eV on Np)", "starting_structure": "a calculated one from the Alexandria database"}, "values": {"magnetic_order": "ferromagnetic", "kind_of_order_is_decided_in_this_method": false, "net_moment_μB_per_formula_unit": 3.0, "magnetisation_T": 0.072, "site_moments_μB": {"Np": 2.87}, "with_spin_orbit": {"sizes_of_spin_moments_μB": {"Np": 2.73}, "net_spin_moment_μB_per_formula_unit": 2.87}, "without_it_on_the_same_k_points": {"sizes_of_spin_moments_μB": {"Np": 2.87}, "net_spin_moment_μB_per_formula_unit": 3.0}, "list_of_orders": [{"order": "spins opposed in 2/3 of the Np–Np pairs at 7.65 Å and none at 9.54 Å", "energy_meV_per_magnetic_atom": -0.1}, {"order": "spins opposed in 2/3 of the Np–Np pairs at 7.65 Å and all at 9.54 Å", "energy_meV_per_magnetic_atom": -0.1}, {"order": "spins opposed in none of the Np–Np pairs at 7.65 Å and all at 9.54 Å", "energy_meV_per_magnetic_atom": 0.0}, {"order": "parallel spins", "energy_meV_per_magnetic_atom": 0}]}, "ground_state": {"method": "r²SCAN+U", "program": "dft", "energy_above_hull_meV_per_atom": 27}, "notes_on_the_results": {"notes": ["By their coarse meshes of k-points, the list's energies can be several meV off.", "The magnetic order is undecided, since the lowest states are too close to rank with confidence. One of them has opposed spins and no net moment, and the values are for another. The spins lie 7.7 Å or more apart and hardly couple, so they would be paramagnetic at all but the lowest temperatures.", "This is the lowest state found from five collinear starts. The list's distances and energies, per Np, are from rougher runs with fewer k-points, on the structure relaxed from parallel spins. With the full k-points, and relaxed only where that promised a gain, the best other state lies within 0.1 meV per Np of it. The list leaves out the state without moments, which lies at +2816.", "The electrons with a U may settle in several states, and this is the lowest that a search found in this cell. A run that starts from free atoms' orbitals, with high parallel spins, ends instead in a metal. That lies 53 meV per atom above the lowest state that a search of the orbitals finds, with both on a starting guess that a learned potential had relaxed and DFT hadn't."]}}